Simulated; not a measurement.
{"formula": "La8Ag2Al", "space_group": "C2/m", "property": "plasma frequency and Fermi velocity", "method": {"name": "r²SCAN", "program": "The DFT code and BoltzTraP2 26.3.1", "known_error": "In our tests on 28 metals, its plasma frequencies missed the measured ones by 13% in the median and were mostly too high, most of all in the magnets Fe and FeSn, at 1.7 and 2.6 times the measured."}, "notes": ["BoltzTraP2 interpolated the bands from 1241 irreducible k-points. The sums over the Fermi surface are at 300 K, without spin–orbit coupling. The plasma frequency is Drude's, unscreened. All electrons are taken to have one mean free path λ, which isn't calculated. Correlations that make electrons heavier are left out."], "structure": {"cell": {"a": 16.986, "b": 5.44, "c": 8.89, "beta": 120.67}, "sites": [["La", "4i", 0.0942, 0, 0.4421], ["La", "4i", 0.1817, 0, 0.9721], ["La", "4i", 0.3641, 0, 0.8056], ["La", "4i", 0.4254, 0, 0.2806], ["Ag", "4i", 0.2739, 0, 0.3935], ["Al", "2a", 0, 0, 0]], "relaxed_in": "r²SCAN", "starting_structure": "a calculated one from the Alexandria database"}, "values": {"plasma_frequency_eV": 2.49, "rms_fermi_velocity_1e5_m_per_s": 2.84, "resistivity_times_mean_free_path_1e-16_ohm_m2": 23.9, "lowest_plasma_frequency_eV": 2.17, "highest_plasma_frequency_eV": 2.65, "resistivity_times_mean_free_path_along_best_axis_1e-16_ohm_m2": 21.8, "resistivity_times_mean_free_path_along_worst_axis_1e-16_ohm_m2": 29.3}, "ground_state": {"method": "r²SCAN", "program": "dft", "energy_above_hull_meV_per_atom": 40, "magnetic_order": "none"}, "notes_on_the_results": {"notes": ["The plasma frequency is 2.65 eV at 6° from the normal to the bc plane, 2.64 along b and 2.17 at 6° from c, with a root mean square of 2.49. On their own k-mesh, these sums have 0.95 states per eV and atom at the Fermi level.", "The resistivity times λ is 21.8 × 10⁻¹⁶ Ω m² along b, 22.0 at 12° from the normal to the bc plane and 29.3 at 12° from c, with a harmonic mean of 23.9."]}, "run_times": {"this_property": ["r²SCAN single point with band energies, 7 runs (11 atoms, 120 k-points): from 12 s (bands at 180 k-points) to 55 s (bands at 320 k-points) on 16 vCPUs, summing to 3.4 min.", "BoltzTraP2, band interpolation and Boltzmann transport, 4 runs (11 atoms, 9 bands): from 4 s (72 irreducible k-points) to 9 s (1,241 irreducible k-points) on 4 vCPUs (AMD EPYC), summing to 29 s.", "Together these used 56 vCPU-minutes."]}}